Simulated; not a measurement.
{"formula": "Bi4As2S3", "space_group": "P-3m1", "property": "spin–orbit splittings at the band edges", "method": {"name": "r²SCAN with spin–orbit coupling", "program": "dft", "known_error": "In our tests on 11 semiconductors with no atom heavier than tellurium, r²SCAN's split-off energies were typically 5% under the measured ones (in Carrier and Wei, arXiv:cond-mat/0403409), while its gaps are usually too narrow, and its spin splittings have had only one test against measurement (Sakano et al., arXiv:1205.3005)."}, "notes": ["The bands, and so the gap, were made self-consistent with spin–orbit coupling, with no atom moved.", "The remaining notes are on the crystal's structure and ground state.", "Without spin–orbit coupling, the gap in r²SCAN+rVV10 of a compound of Pb, Bi or Po can be far wider than the real one, as it is in PbTe and Bi₂Te₃.", "With spin–orbit coupling a gap in r²SCAN+rVV10 is usually too narrow, so it needn't be nearer the real one than the gap without."], "caution": "The crystal's structure or ground state is in some doubt; see the notes after the results.", "values": {"r²SCAN_gap_without_the_coupling_eV": 0.81, "r²SCAN_gap_with_the_coupling_eV": 0.0}, "structure": {"cell": {"a": 4.109, "c": 16.236}, "sites": [["Bi", "2c", 0, 0, 0.334], ["Bi", "2d", "1/3", "2/3", 0.1126], ["As", "2d", "1/3", "2/3", 0.7886], ["S", "1a", 0, 0, 0], ["S", "2d", "1/3", "2/3", 0.418]], "relaxed_in": "r²SCAN+rVV10", "starting_structure": "a calculated one from the Alexandria database"}, "ground_state": {"method": "r²SCAN+rVV10", "program": "dft", "energy_above_hull_meV_per_atom": 60, "magnetic_order": "none"}, "notes_on_the_results": {"notes": ["With the coupling any gap is under 0.05 eV in this functional, so there are no band edges to tell of.", "HSE06 with the coupling keeps a gap, of 0.08 eV.", "The remaining notes are on the crystal's structure and ground state.", "The crystal's relaxation moved far from the starting structure."]}, "run_times": {"this_property": ["r²SCAN single point, 2 runs (9 atoms): 4 s (72 k-points) and 9 s (225 k-points) on 4 vCPUs (AMD EPYC).", "r²SCAN single point with band energies (9 atoms, 144 k-points, bands at 96 k-points): 6 s on 16 vCPUs (AMD EPYC).", "r²SCAN single point with band energies, 2 runs (9 atoms, 144 k-points): 11 s (bands at 51 k-points) and 11 s (bands at 36 k-points) on 4 vCPUs (AMD EPYC).", "r²SCAN+SOC single point with band energies (9 atoms, 98 k-points, with a search for the band edges over many further k-points): 5.4 min on 16 vCPUs (AMD EPYC).", "Together these used 91 vCPU-minutes."]}}